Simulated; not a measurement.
{"formula": "Y3Rh2Sn", "space_group": "P4/mmm", "property": "Mössbauer parameters", "of": {"nucleus": "119Sn"}, "method": {"name": "r²SCAN", "program": "dft", "known_error": "In our tests its isomer shifts missed 27 measured ones by 0.12 mm/s on average, and its splittings were typically a quarter off, and too large for tin(II)."}, "notes": ["The parameters are for atoms at rest. Velocities are for the γ ray of 23.87 keV. The splitting has the sign of eQVzz, for the excited level's tabulated quadrupole moment Q of −132 mb (Stone, IAEA, INDC(NDS)-0833, 2021).", "The isomer shift is against CaSnO₃ or SnO₂, from the density at the nucleus by a straight line that is fitted to the measured shifts of 27 sites. How well it ranks similar crystals hasn't been tested.", "Spin–orbit coupling is left out, which can move the gradients at and beside Sn. In our tests it moved some heavy elements' by next to nothing, and Bi's in Bi₂Se₃ by over half."], "structure": {"cell": {"a": 3.406, "c": 11.471}, "sites": [["Y", "1a", 0, 0, 0], ["Y", "2g", 0, 0, 0.3008], ["Rh", "2h", 0.5, 0.5, 0.1534], ["Sn", "1d", 0.5, 0.5, 0.5]], "relaxed_in": "r²SCAN", "starting_structure": "a calculated one from the Alexandria database"}, "values": {"sites": {"Sn": {"isomer_shift_mm_per_s": 2.05, "quadrupole_splitting_mm_per_s": 1.43, "Vzz_1e21_V_per_m2": -17.2, "asymmetry": 0, "Vzz_axis": "along c"}}}, "ground_state": {"method": "r²SCAN", "program": "dft", "energy_above_hull_meV_per_atom": 73, "magnetic_order": "none"}, "notes_on_the_results": {"notes": ["By Löwdin's projections, Sn's valence shell holds 1.42 s and 2.96 p electrons, of which the p orbital along the axis of Vzz holds 1.14 electrons, and the two across it 0.91 each on average. These counts move charge from anions to cations, so they compare only between sites with like neighbours, and to about 0.03 electron. In our tests such counts followed large changes of a gradient, but not always those of about 10%. In a few test crystals an s electron was worth about +3.6 mm/s of shift, and a p electron −0.4."]}, "run_times": {"this_property": ["r²SCAN single point with electric field gradients (6 atoms, 2,890 k-points): 10 s on 16 vCPUs (AMD EPYC).", "r²SCAN single point with electric field gradients (6 atoms, 1,352 k-points): 18 s on 4 vCPUs (AMD EPYC).", "r²SCAN single point (6 atoms, 600 k-points): 14 s on 4 vCPUs (AMD EPYC).", "Together these used 4.8 vCPU-minutes."]}}